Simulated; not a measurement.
{"formula": "GdPdIn", "space_group": "P-62m", "property": "electric field gradients and quadrupole couplings", "method": {"name": "r²SCAN", "program": "our DFT code", "known_error": "In our tests on 74 crystals, none a known magnet or with a U, 83 quadrupole couplings lay typically 10% from the measured ones, but small ones can be far off, and in four salts with nearly degenerate d orbitals Fe's Mössbauer splittings were mostly 1.6 to 3 times too large."}, "notes": ["The gradients are for atoms at rest. Vzz is the tensor's principal value of largest size. A coupling is the size of eQVzz/h, for the isotope's tabulated quadrupole moment Q (Stone, IAEA, INDC(NDS)-0833, 2021). A site's number counts its element's sites in the structure's order.", "Spin–orbit coupling is left out, which can move the gradients at and beside Gd and In. In our tests it moved some heavy elements' by next to nothing, and Bi's in Bi₂Se₃ by over half.", "The gradient at Gd is less sure than the known error says: in our tests on three metals, Gd's was 0.4 to 1.6 times the measured one.", "The gradients are those of the magnetic state, whose order, uneven filling of the orbitals or slight distortion can give a site a gradient or an asymmetry that the structure's symmetry forbids. Where it makes a site's atoms differ, the largest is given. An NQR line leaves out the hyperfine field of that order, which would split it.", "The remaining notes are on the crystal's structure and ground state.", "r²SCAN can choose the wrong magnetic order in a metal."], "caution": "Some of these results are doubtful; see the notes after them.", "values": {"sites": {"Gd": {"Vzz_1e21_V_per_m2": 3.12, "asymmetry": 0.65, "isotope": "155Gd", "quadrupole_coupling_size_MHz": 95.9, "highest_NQR_line_MHz": 51.2}, "Pd1": {"Vzz_1e21_V_per_m2": 3.81, "asymmetry": 0.0, "isotope": "105Pd", "quadrupole_coupling_size_MHz": 60.7, "highest_NQR_line_MHz": 18.2}, "Pd2": {"Vzz_1e21_V_per_m2": 14.8, "asymmetry": 0.0, "isotope": "105Pd", "quadrupole_coupling_size_MHz": 236, "highest_NQR_line_MHz": 70.7}, "In": {"Vzz_1e21_V_per_m2": -3.68, "asymmetry": 0.27, "Vzz_axis": "at right angles to c", "isotope": "115In", "quadrupole_coupling_size_MHz": 68.8, "highest_NQR_line_MHz": 11.4}}}, "structure": {"cell": {"a": 7.685, "c": 3.906}, "sites": [["Gd", "3f", 0.4095, 0, 0], ["Pd", "1a", 0, 0, 0], ["Pd", "2d", "1/3", "2/3", 0.5], ["In", "3g", 0.7441, 0, 0.5]], "relaxed_in": "r²SCAN", "starting_structure": "a calculated one from the Materials Project"}, "ground_state": {"method": "r²SCAN", "program": "our DFT code", "energy_above_hull_meV_per_atom": 0, "magnetic_order": "ferromagnetic"}, "notes_on_the_results": {"notes": ["By Löwdin's projections, In's p orbital along the axis of Vzz holds 0.84 electrons, and the two across it 0.75 each on average. These counts move charge from anions to cations, so they compare only between sites with like neighbours, and to about 0.03 electron. In our tests an imbalance of under 0.2 electron followed the gradient poorly.", "The gradient at Pd1 and Pd2 is what is left of large parts that cancel. In our repeats of gradients over 0.3 × 10²¹ V/m² that passed our other checks, our DFT code's and VASP's sizes differed by over a quarter at 3 of 36 sites of Pd and 12 of 55 of Pt.", "At Gd, Pd1 and Pd2, a coarser mesh of k-points may change the gradient by up to a quarter, or by 0.04 × 10²¹ V/m² where it is small."]}, "run_times": {"this_property": ["Our DFT code, r²SCAN single point with electric field gradients, 2 runs (9 atoms, spin-polarised): 1.7 min (1,296 k-points) and 3.0 min (2,541 k-points) on 16 vCPUs (AMD EPYC).", "Our DFT code, r²SCAN single point (9 atoms, 637 k-points, spin-polarised): 3.4 min on 4 vCPUs (AMD EPYC).", "Together these used 90 vCPU-minutes."]}}